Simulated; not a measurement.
{"formula": "C7H5FeNO5", "space_group": "P2_1/c", "property": "refractive index and optical absorption", "method": {"name": "r²SCAN+rVV10 by independent particles, moved to HSE06's gap, without excitons, local fields, phonons or spin–orbit coupling", "program": "dft", "known_error": "We have no test on magnets, and in our tests on 54 other crystals with direct gaps over 1.2 eV, it missed the refractive index measured below the gap by 3% on average."}, "notes": ["HSE06 can hold up moments and open a false gap in a compound that is really a metal, as many with one d electron or a mixed valence are.", "The onsets share the error of HSE06's gap. In our tests on 44 magnetic insulators of 3d metals, HSE06 missed the measured gap, mostly an edge of absorption, by 0.7 eV on average, and was usually too wide.", "Coordinates of k are in the reciprocal axes of the conventional cell.", "The remaining notes are on the crystal's structure and ground state.", "Without a U, the gap in r²SCAN+rVV10 of a compound with moments on an open d shell can be several times too narrow.", "r²SCAN+rVV10 can choose the wrong magnetic order, or give one to a crystal that really has none."], "caution": "Some of these results are doubtful; see the notes after them.", "values": {"refractive_index_at_long_wavelengths": 2.12, "electronic_permittivity": 4.6, "refractive_index_at_589_nm": 1.28, "refractive_index_at_589_nm_by_polarisation": {"at 21° from a": 0.78, "at 25° from c": 1.5, "along b": 1.56}, "birefringence_at_long_wavelengths": 0.772, "birefringence_at_589_nm": 0.78, "abbe_number": null, "onset_of_direct_absorption_at_1_per_μm_eV": 1.54, "onset_above_band_gap_eV": 0.03, "onset_of_direct_absorption_at_10_per_μm_eV": 1.55, "direct_absorption_at_589_nm_per_μm": 9.3, "efficiency_of_an_ideal_solar_cell_0.5_μm_thick_by_direct_absorption_percent": 30.2}, "structure": {"cell": {"a": 8.42, "b": 10.546, "c": 8.175, "beta": 94.33}, "sites": [["N", "4e", 0.1429, 0.0659, 0.2974], ["H", "4e", 0.0119, 0.738, 0.9075], ["H", "4e", 0.0195, 0.5356, 0.6141], ["H", "4e", 0.2655, 0.6868, 0.0806], ["H", "4e", 0.4494, 0.6399, 0.8538], ["H", "4e", 0.4831, 0.663, 0.6742], ["Fe", "4e", 0.3662, 0.0778, 0.1996], ["C", "4e", 0.0116, 0.6816, 0.018], ["C", "4e", 0.0082, 0.0289, 0.2154], ["C", "4e", 0.1333, 0.1409, 0.4301], ["C", "4e", 0.1408, 0.5732, 0.2484], ["C", "4e", 0.1507, 0.6515, 0.1112], ["C", "4e", 0.2818, 0.5445, 0.3631], ["C", "4e", 0.2891, 0.1782, 0.5129], ["O", "4e", 0.2642, 0.0374, 0.9729], ["O", "4e", 0.2918, 0.2339, 0.6488], ["O", "4e", 0.4073, 0.6074, 0.3477], ["O", "4e", 0.4127, 0.6169, 0.7416], ["O", "4e", 0.4133, 0.1486, 0.4408]], "relaxed_in": "r²SCAN+rVV10", "starting_structure": "a measured one from the Crystallography Open Database"}, "ground_state": {"method": "r²SCAN+rVV10", "program": "dft", "energy_above_hull_meV_per_atom": 179, "magnetic_order": "ferromagnetic"}, "notes_on_the_results": {"notes": ["Every transition is moved up by 1.20 eV, which makes the least direct gap 1.54 eV, as in HSE06. The band gap in HSE06 is 1.51 eV, and without phonons nothing is absorbed between the two.", "The transition across r²SCAN+rVV10's least direct gap, at a point near k = (0.06, 0, −0.11), is weak: its Kane energy 2|p|²/m is 0.07 eV, as a mean over polarisations. That is summed over the 2 transitions within about 0.03 eV of the lowest. No transition at that point up to 3.0 eV higher has a mean Kane energy of 1 eV. But absorption is strong just above that gap, so the transition across the least direct gap doesn't describe the edge.", "Up to 9 eV, the mean ε₂, smoothed by 0.1 eV, has 5 peaks, of which the lowest in energy and the most prominent are 6.5 at 1.6 eV, 1.5 at 3.8 eV, 3.3 at 5.4 eV and 3.4 at 6.3 eV.", "Light of 589 nm lies above the direct gap, so the index there is the real part of a complex one, which we haven't tested and which can change fast with the wavelength. The mean index doesn't rise from 656 nm to 486, where it is 2.03 and 1.41, so it has no Abbe number.", "The mean indices, the absorption, its onsets and the efficiency are from n and k averaged over the three principal polarisations, whose permittivities are the eigenvalues of the complex tensor. The electronic permittivity is the mean of those eigenvalues in the static limit, and so needn't be the mean index squared. At 589 nm the three polarisations have indices of 0.78, 1.50 and 1.56, and coefficients 4πk/λ of 23, 1.9 and 3.5 per μm. Where the polarisations differ much, a real film or powder can be far from their mean, depending on its grains' size and orientation. Strong transitions at lower photon energies push at least one polarisation's ε₁ near or below zero there. Local fields and those transitions' lifetimes would move and weaken that resonance, so the values at this wavelength are only rough.", "Sunlight (AM1.5G) offers 28.5 mA/cm² above the band gap of 1.51 eV, of which a film 500 nm thick on a mirror, with no reflection at its front, absorbs 27.0. With only the radiative loss of a perfect absorber with that gap, a film's efficiency would be 30.2%. That is as uncertain as the absorption near the edge.", "The shift exceeds the gap that it corrects, so the strength of the absorption near the edge is uncertain. Where that absorption is strong, the index is uncertain too, even at long wavelengths. In a magnet one shift for all transitions is crude, and those within an ion's own shell, which colour many such crystals, are missing.", "The remaining notes are on the crystal's structure and ground state.", "Its volume ends 10% smaller than in the measured structure from which it began."]}, "run_times": {"this_property": ["HSE06 single point with band energies (76 atoms, 12 k-points, bands at 8 k-points, spin-polarised): 69 s on 32 vCPUs (AMD EPYC).", "r²SCAN+rVV10 single point with independent-particle optics (76 atoms, 72 k-points, 36-point k-mesh for the optics, 375 bands, k·p interpolation between the k-points, spin-polarised): 2.5 min on 16 vCPUs (AMD EPYC).", "r²SCAN+rVV10 single point with independent-particle optics (76 atoms, 72 k-points, 1 k-point for the optics, 103 empty bands, spin-polarised): 4.0 min on 16 vCPUs (AMD EPYC).", "Together these used 2.4 vCPU-hours."]}}